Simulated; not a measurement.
{"property": "hyperfine couplings of a paramagnetic defect, as ESR and ENDOR would see them", "host": "monoclinic HfO₂", "formula": "HfO2", "defect": "an interstitial Au", "symbol": "Au_i", "charge": 2, "spin_S": "1/2", "method": "Every coupling is calculated by DFT, and not measured, in the plane-wave PAW program VASP 6.6.1 (a patched build), with the tensors as in Szász, Hornos, Marsman and Gali (Phys. Rev. B 88, 075202). Each is under its method's name: the screened hybrid HSE06; DD-PBE0, an unscreened hybrid with a share of 1/ε∞ = 0.22 of exact exchange (with ε∞ from r²SCAN in our DFT code); the meta-GGA r²SCAN; or the GGA PBEsol. With less exact exchange a trapped carrier tends to spread further. The cell has 144 sites, on r²SCAN's lattice from our DFT code, with the Γ point alone, a cutoff of 400 eV and the PAW files Au, Hf_sv and O. The starting structure and the spin came from an earlier search over sites, shapes and spins, in r²SCAN and HSE06 in our DFT code. HSE06 relaxed it at that spin, aiming at forces under 0.05 eV/Å. Each method was then made self-consistent at that one structure and spin, from HSE06's orbitals. The contact term includes VASP's perturbative term for the core's polarisation at Au and O, which VASP finds with a GGA's potential in every method. It leaves out the frozen core's polarisation at Hf. No quadrupole coupling is given for Au and Hf, as the field gradient there depends too much on the PAW file or on spin–orbit coupling. The calculation is scalar-relativistic, with no spin–orbit coupling, and so has no g shift and no orbital term. It has no vibrations either. Nuclear spins, moments and abundances are from EasySpin's table, after Stone (IAEA INDC(NDS)-0658 and 0650).", "lab_check": "For transition-metal guests' own nuclei, the method missed its check against 28 measured couplings: HSE06's median error in a coupling's size was 39%, with 8 within 30%. DD-PBE0's was 39%, r²SCAN's 51% and PBEsol's 48%. Even the 16 d³ and d⁵ ions of V to Fe, which have little orbital moment, were all too small in size in HSE06, by 30 to 57%. The 5 d⁷ and d⁸ ions of Co, Ni and Cu, whose orbital term is left out, were all too large, by 15 to 216%. For nuclei other than transition-metal guests' own, the method passed its check against 73 measured couplings of 45 centres: HSE06's median error in a coupling's size was 7%, with 65 within 30%. DD-PBE0's was 7%, r²SCAN's 10% and PBEsol's 19%. HSE06's median error in 16 measured quadrupole couplings' sizes was 8%, and 58 of 71 centres had the point group of their source's model. Signs weren't checked, and many of the measured values were read from abstracts or from others' tables. Another 8 measured centres have no finished calculation.", "known_error": "In tests in HSE06 on a few centres, the largest coupling of the atom with the most spin changed by up to 7% in a cell twice as large (5 centres, in SiC, AlN, Si₃N₄ and HfO₂), by up to 3% with a higher cutoff and finer grids (9 centres), and by under 1% when relaxed further (10). In the first two of those tests, weaker couplings changed by up to 11% and 6%. All of those were at the Γ point. For five more centres in smaller cells of InGaZnO₄, In₂O₃ and ZnO, three of them at a mean-value point, the higher cutoff and finer grids changed none by over 4%. In narrower gaps the spin reaches further, and the errors are larger: for Se⁺ in Si, in PBEsol, 512 sites on a mesh changed the nearest Si's coupling by about 20%, and a weaker one by over a factor of two. Each PAW file was tested on a few small radicals or free ions, against all-electron X2C in PySCF in the same functional, with the coupling's operator by our own code. Each isotope below has VASP's error in a for the worst test with s-like spin, and for the worst with pure p or d spin, whose a comes from polarisation alone, where there was such a test. Those errors are percentages of the all-electron HSE06 value, and a positive one lies on the side away from zero. With p or d spin, much of r²SCAN's and PBEsol's difference from HSE06 in a is this error in the core's treatment, so b and the atoms' spins compare the functionals more fairly. The field gradients weren't tested in that way. Quadrupole couplings of B, Zn, Ga, Ge and In may be somewhat off. Searching 47 defects again, with three times the random moves, found a state that was over 0.1 eV lower at 5 of their 154 stable charges (3%), all in oxides.", "definitions": "Couplings are for H = S·A·I, with the state's whole spin S, and include the sign of the isotope's magnetic moment. The isotropic part a is the contact term. The axial part b is half of the dipolar principal value of largest size, so an axial tensor has a + 2b along its axis and a − b across it. At g = 2, 28.0 MHz splits a line by 1 mT. Vzz is the electric field gradient's principal value of largest size, and η is |Vxx − Vyy|/|Vzz|. In the methods other than HSE06, b and Vzz are from the principal values whose axes lie nearest to HSE06's. An atom's spin is the net spin, in electrons, of all the space that is nearer to it than to any other atom, so a vacancy's is shared among its neighbours. The parts by angular momentum are those within its PAW sphere, which misses much of a diffuse orbital and can take in some of a neighbour's. Places are in Å from the defect's middle. They and the axes are in the Cartesian frame of the primitive cell below. A small v is a vacancy.", "notes": ["In the search this charge was never the lowest, at any Fermi level in the gap, so it would be seen only out of equilibrium, as after light or irradiation.", "Spin lies in the d shell of Au. Except in high-spin d⁵ and octahedral d³, the missing orbital term can change its couplings by up to a factor of three, or even their sign."], "structure_in_HSE06": {"in_words": "One Au lies between the sites, with 6 O at 2.09 to 2.71 Å and 2 Hf at 2.61 Å.", "atoms_as_element_x_y_z_spin": ["Au 0.00 0.00 0.00 0.45", "O -0.57 1.80 0.91 0.14", "O 0.57 -1.80 -0.91 0.14", "O -0.07 -0.96 1.86 0.14", "O 0.07 0.96 -1.86 0.14", "Hf 1.94 -0.21 -1.73 -0.01", "Hf -1.95 0.20 1.72 -0.01", "O 2.38 1.27 -0.17 0.00", "O -2.38 -1.27 0.17 0.00", "Hf -1.29 2.47 -1.08 0.00", "Hf 1.28 -2.48 1.08 0.00"]}, "spin_on_all_atoms_by_element": {"HSE06": {"Au": 0.45, "Hf": -0.02, "O": 0.57}, "DD-PBE0": {"Au": 0.45, "Hf": -0.02, "O": 0.57}, "r²SCAN": {"Au": 0.43, "Hf": -0.01, "O": 0.58}, "PBEsol": {"Au": 0.42, "Hf": 0.0, "O": 0.59}}, "isotopes": {"¹⁹⁷Au": {"I": "3/2", "γ/2π_MHz/T": 0.741, "Q_barn": 0.547, "natural_abundance_percent": 100.0, "tests_on_radicals": {"with pure d spin": {"all_electron_a_in_HSE06_MHz": -179, "VASP's_error_percent": {"HSE06": -9, "PBEsol": 14}}, "with s-like spin": {"all_electron_a_in_HSE06_MHz": 2786, "VASP's_error_percent": {"HSE06": 5, "r²SCAN": 8, "PBEsol": 12}}, "VASP's_error_in_b_in_HSE06_percent": 25}}, "¹⁷O": {"I": "5/2", "γ/2π_MHz/T": -5.774, "Q_barn": -0.0256, "natural_abundance_percent": 0.038, "tests_on_radicals": {"with s-like spin": {"all_electron_a_in_HSE06_MHz": -275, "VASP's_error_percent": {"HSE06": 3, "r²SCAN": 15, "PBEsol": 6}}, "with pure p spin": {"all_electron_a_in_HSE06_MHz": -58.8, "VASP's_error_percent": {"HSE06": 5, "r²SCAN": 69, "PBEsol": 19}}, "VASP's_error_in_b_in_HSE06_percent": 2}}, "¹⁷⁷Hf": {"I": "7/2", "γ/2π_MHz/T": 1.728, "Q_barn": 3.37, "natural_abundance_percent": 18.6, "tests_on_radicals": {"with pure d spin": "none", "with s-like spin": {"all_electron_a_in_HSE06_MHz": 511, "VASP's_error_percent": {"HSE06": 10, "r²SCAN": 10, "PBEsol": 12}}, "VASP's_error_in_b_in_HSE06_percent": -7}}}, "about_the_shells": "No symmetry was imposed on the runs. The approximate point group has those of the crystal's operations that keep the nearby atoms within 0.07 Å (0.2 Å in a flexible network, if its bonds match), and the main spins and their couplings within 15%, in HSE06 or on a mesh if one was run. Spins and tensors are averaged over it, since the supercell and its k-point often have less symmetry than the defect. Where they split like nuclei by more than that, the group found is too low. A shell is the nuclei of one element that lie about as far from the defect's middle and whose principal values match within about 5% of the largest, by symmetry or by chance. Its values are their mean, and its place, neighbours and axis are those of one of them. Only the defect's own atoms, those with the most spin and the most strongly coupled are given, and none that lies nearly as close to the defect's image in the next cell. The values are for one frozen structure, whose spin can be gathered on fewer atoms than ESR finds. A real centre that hops or tunnels between like distortions shows their average, and one on another of the host's sites may differ.", "approximate_point_group": "Ci", "shells": [{"nucleus": "¹⁹⁷Au", "count": 1, "role": "the defect's own and the one with the most spin in HSE06", "place_Å": "0.00 0.00 0.00", "neighbours": "4 O at 2.09 to 2.10 Å and 2 Hf at 2.61 Å", "spin_on_each_atom": {"HSE06": 0.451, "DD-PBE0": 0.449, "r²SCAN": 0.434, "PBEsol": 0.416}, "spin_in_its_sphere_in_HSE06": {"s": -0.023, "p": -0.017, "d": 0.481}, "isotropic_a_MHz": {"HSE06": -239, "DD-PBE0": -229, "r²SCAN": -212, "PBEsol": -135}, "core's_part_of_a_in_HSE06_MHz": -87.8, "axial_b_MHz": {"HSE06": -21.9, "DD-PBE0": -21.8, "r²SCAN": -20.9, "PBEsol": -20.6}, "principal_values_in_HSE06_MHz": [-283, -218, -216], "axis_of_b_in_HSE06": "0.98 0.20 0.08"}, {"nucleus": "¹⁷O", "count": 2, "place_Å": "-0.07 -0.96 1.86", "from_the_nearest_atom_with_the_most_spin_Å": 2.1, "neighbours": "1 Au at 2.10 Å and 3 Hf at 2.18 to 2.21 Å", "spin_on_each_atom": {"HSE06": 0.139, "DD-PBE0": 0.139, "r²SCAN": 0.14, "PBEsol": 0.137}, "spin_in_its_sphere_in_HSE06": {"s": 0.007, "p": 0.121}, "isotropic_a_MHz": {"HSE06": -50.5, "DD-PBE0": -49.5, "r²SCAN": -57.4, "PBEsol": -43.5}, "core's_part_of_a_in_HSE06_MHz": 20.3, "axial_b_MHz": {"HSE06": -24.3, "DD-PBE0": -24.2, "r²SCAN": -23.9, "PBEsol": -22.5}, "principal_values_in_HSE06_MHz": [-99.1, -26.3, -26.1], "axis_of_b_in_HSE06": "-0.13 -0.51 0.85", "quadrupole_coupling_eQVzz/h_MHz": {"HSE06": -5.17, "DD-PBE0": -5.16, "r²SCAN": -5.14, "PBEsol": -5.1}, "η_in_HSE06": 0.56}, {"nucleus": "¹⁷O", "count": 2, "place_Å": "0.57 -1.80 -0.91", "from_the_nearest_atom_with_the_most_spin_Å": 2.09, "neighbours": "1 Au at 2.09 Å and 3 Hf at 2.13 to 2.26 Å", "spin_on_each_atom": {"HSE06": 0.137, "DD-PBE0": 0.136, "r²SCAN": 0.136, "PBEsol": 0.133}, "spin_in_its_sphere_in_HSE06": {"s": 0.005, "p": 0.119}, "isotropic_a_MHz": {"HSE06": -38.4, "DD-PBE0": -37.6, "r²SCAN": -46.1, "PBEsol": -32.3}, "core's_part_of_a_in_HSE06_MHz": 20.2, "axial_b_MHz": {"HSE06": -24.1, "DD-PBE0": -23.9, "r²SCAN": -23.5, "PBEsol": -22.0}, "principal_values_in_HSE06_MHz": [-86.5, -14.5, -14.3], "axis_of_b_in_HSE06": "-0.34 0.85 0.41", "quadrupole_coupling_eQVzz/h_MHz": {"HSE06": -5.35, "DD-PBE0": -5.34, "r²SCAN": -5.35, "PBEsol": -5.29}, "η_in_HSE06": 0.36}, {"nucleus": "¹⁷⁷Hf", "count": 2, "place_Å": "1.94 -0.21 -1.73", "from_the_nearest_atom_with_the_most_spin_Å": 2.61, "neighbours": "7 O at 2.02 to 2.26 Å and 1 Au at 2.61 Å", "spin_on_each_atom": {"HSE06": -0.008, "DD-PBE0": -0.008, "r²SCAN": -0.007, "PBEsol": -0.005}, "spin_in_its_sphere_in_HSE06": {"p": -0.001, "d": -0.006}, "isotropic_a_MHz": {"HSE06": -8.93, "DD-PBE0": -8.61, "r²SCAN": -7.84, "PBEsol": -6.42}, "axial_b_MHz": {"HSE06": -0.59, "DD-PBE0": -0.57, "r²SCAN": -0.48, "PBEsol": -0.31}, "principal_values_in_HSE06_MHz": [-10.1, -8.59, -8.08], "axis_of_b_in_HSE06": "0.82 -0.10 -0.57"}, {"nucleus": "¹⁷⁷Hf", "count": 2, "place_Å": "1.28 -2.48 1.08", "from_the_nearest_atom_with_the_most_spin_Å": 2.99, "neighbours": "7 O at 2.04 to 2.22 Å", "spin_on_each_atom": {"HSE06": -0.005, "DD-PBE0": -0.005, "r²SCAN": -0.004, "PBEsol": -0.003}, "spin_in_its_sphere_in_HSE06": {"d": -0.004}, "isotropic_a_MHz": {"HSE06": -5.54, "DD-PBE0": -5.39, "r²SCAN": -5.71, "PBEsol": -5.06}, "axial_b_MHz": {"HSE06": -0.26, "DD-PBE0": -0.25, "r²SCAN": -0.24, "PBEsol": -0.2}, "principal_values_in_HSE06_MHz": [-6.06, -5.42, -5.13], "axis_of_b_in_HSE06": "-0.46 0.84 -0.28"}, {"nucleus": "¹⁷O", "count": 2, "place_Å": "-0.38 -1.70 4.41", "from_the_nearest_atom_with_the_most_spin_Å": 4.75, "neighbours": "3 Hf at 2.03 to 2.14 Å", "spin_on_each_atom": {"HSE06": 0.007, "DD-PBE0": 0.007, "r²SCAN": 0.009, "PBEsol": 0.01}, "spin_in_its_sphere_in_HSE06": {"p": 0.005}, "isotropic_a_MHz": {"HSE06": -2.52, "DD-PBE0": -2.5, "r²SCAN": -3.33, "PBEsol": -2.48}, "core's_part_of_a_in_HSE06_MHz": 0.9, "axial_b_MHz": {"HSE06": -1.18, "DD-PBE0": -1.2, "r²SCAN": -1.43, "PBEsol": -1.52}, "principal_values_in_HSE06_MHz": [-4.88, -1.39, -1.29], "axis_of_b_in_HSE06": "-0.12 0.08 0.99", "quadrupole_coupling_eQVzz/h_MHz": {"HSE06": 0.72, "DD-PBE0": 0.68, "r²SCAN": 0.54, "PBEsol": 0.49}, "η_in_HSE06": 0.86}, {"nucleus": "¹⁷⁷Hf", "count": 2, "place_Å": "-1.27 -2.86 -1.10", "from_the_nearest_atom_with_the_most_spin_Å": 3.32, "neighbours": "7 O at 2.02 to 2.32 Å", "spin_on_each_atom": {"HSE06": 0.0, "DD-PBE0": 0.0, "r²SCAN": 0.0, "PBEsol": 0.002}, "isotropic_a_MHz": {"HSE06": -3.38, "DD-PBE0": -3.28, "r²SCAN": -3.8, "PBEsol": -3.15}, "axial_b_MHz": {"HSE06": -0.11, "DD-PBE0": -0.1, "r²SCAN": -0.12, "PBEsol": -0.09}, "principal_values_in_HSE06_MHz": [-3.6, -3.35, -3.18]}, {"nucleus": "¹⁷O", "count": 2, "place_Å": "-0.06 -4.32 -1.81", "from_the_nearest_atom_with_the_most_spin_Å": 4.69, "neighbours": "3 Hf at 2.02 to 2.12 Å", "spin_on_each_atom": {"HSE06": 0.005, "DD-PBE0": 0.005, "r²SCAN": 0.006, "PBEsol": 0.007}, "spin_in_its_sphere_in_HSE06": {"p": 0.004}, "isotropic_a_MHz": {"HSE06": -1.63, "DD-PBE0": -1.61, "r²SCAN": -2.17, "PBEsol": -1.54}, "core's_part_of_a_in_HSE06_MHz": 0.66, "axial_b_MHz": {"HSE06": -0.88, "DD-PBE0": -0.9, "r²SCAN": -1.05, "PBEsol": -1.11}, "principal_values_in_HSE06_MHz": [-3.39, -0.8, -0.7], "axis_of_b_in_HSE06": "0.47 0.88 0.01", "quadrupole_coupling_eQVzz/h_MHz": {"HSE06": -0.85, "DD-PBE0": -0.82, "r²SCAN": -0.7, "PBEsol": -0.64}, "η_in_HSE06": 0.64}], "agreement_between_methods": {"about": "Each is against HSE06. The overlap is 1 − Σ|s − s′|/Σ(|s| + |s′|) over all atoms, and is 1 where their spins are the same. The counts and the mean are over the shells above that have a principal value of 5 MHz or more in HSE06, and the mean is of the changes' sizes, in the principal value whose axis lies nearest to that of HSE06's largest. DD-PBE0 has nearly HSE06's share of exact exchange in this host, so their agreement is little test.", "DD-PBE0": {"overlap_of_the_atoms'_spins": 1.0, "shells_with_the_same_sign_of_a": "5 of 5", "same_strongest_shell": true, "mean_change_in_the_largest_principal_value_percent": 3}, "r²SCAN": {"overlap_of_the_atoms'_spins": 0.98, "shells_with_the_same_sign_of_a": "5 of 5", "same_strongest_shell": true, "mean_change_in_the_largest_principal_value_percent": 8}, "PBEsol": {"overlap_of_the_atoms'_spins": 0.96, "shells_with_the_same_sign_of_a": "5 of 5", "same_strongest_shell": true, "mean_change_in_the_largest_principal_value_percent": 20}}, "host_crystal": {"space_group": "P2_1/c", "primitive_cell_Å": ["5.1136 0.0000 -0.0068", "0.0000 5.1816 0.0000", "-0.8647 0.0000 5.2237"], "supercell_matrix": [[-1, 2, -1], [1, 2, 1], [2, -1, -1]], "nearest_image_Å": 12.4}, "run_times": ["a rough start in PBEsol or PBEsol+U, an HSE06 relaxation, and the couplings in HSE06 and then in the three other methods, in VASP (145 atoms): 7,506 s on 16 vCPUs (AMD EPYC)."]}